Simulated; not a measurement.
{"series": "TaBr5* + H* → TaBr4* + HBr*, on the clean faces of conductors", "what_changes": "the face", "about": "These values are gathered from the members' own records, and the series may have further members that aren't given here. A pair of members is compared in the methods that have both. The methods disagree on it if two put it in opposite orders, each by more than any stated margin, and it's otherwise too close to tell if one is within that margin. Signs are counted likewise. A percentage is null where the mean size is within the margin. Agreement between methods doesn't show that they're right.", "quantities": [{"quantity": "the reaction's energy, in eV", "methods_and_checks": ["Plane-wave PAW DFT. rev-vdW-DF2 made the structures and vibrations, from starts that learned potentials proposed, and r²SCAN+rVV10, optB88-vdW and RPBE are single points on those structures. optB88-vdW is close kin to rev-vdW-DF2, so their agreement shows little, and RPBE has no dispersion, so it binds large fragments too weakly. A star marks what is adsorbed. Each fragment is alone in its cell on a clean face, where a film that grows is crowded and rough. Energies are electronic, with no zero-point energy unless they say so. Against 9 binding energies of H, O and small molecules on Ru, Rh and Ir, derived from measurements, the mean absolute error was 0.33 eV (29% of the mean size) in rev-vdW-DF2, 0.49 (43%) in r²SCAN+rVV10, 0.33 (29%) in optB88-vdW and 0.29 (25%) in RPBE. In rev-vdW-DF2, all of them were too strong. RPBE's error is mostly that of NH₃ and two alkanes, which it binds too weakly or not at all. In rev-vdW-DF2, 7 differences between them of over 0.2 eV (0.61 on average) were 25% off, and 100% had the right sign. So rev-vdW-DF2 missed our pass mark (0.2 eV and 25%, with differences under 50% off and 85% right in sign). Trends between faces are barely tested. No measured case had a halogen, a precursor or a large ligand, or was on Mo or a compound. In all 26 whole reactions that were checked against tabulated enthalpies (of metal halides, carbonyls and RuO₄), all four methods put the way from the gaseous precursor to the film too far uphill, by a mean 1.6 to 1.9 eV a molecule (47% to 57% of the mean size). Their spread doesn't show this error, and how it's shared among the steps is unknown."], "members": [{"member": "Al₃Ta(110)", "rev-vdW-DF2": 0.16, "r²SCAN+rVV10": 0.4, "optB88-vdW": 0.25, "RPBE": 0.09}, {"member": "TaSi₂(10-12)", "rev-vdW-DF2": 0.73, "r²SCAN+rVV10": 0.82, "optB88-vdW": 0.72, "RPBE": 0.42}]}, {"quantity": "the barrier, as the rise from the reactants to the highest of them, the top and the products, in eV"}]}